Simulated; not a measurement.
{"formula": "K2TlSbCl6", "space_group": "R3", "property": "orbital make-up of the electronic states", "method": {"name": "r²SCAN+rVV10, with Löwdin's projections of the states", "program": "our DFT code", "known_error": "In our tests on 61 crystals, our DFT code and VASP agreed within 0.05 eV on a centre and 1 point on a share nine times in ten, but another choice of orbitals often changes a share by 10 to 60% of itself, and typically moves a centre by 0.1 eV, or by 0.3 for an early metal's d and 0.7 for a metal's p."}, "notes": ["Our DFT code projects the states on free atoms' orbitals, made orthogonal by Löwdin's method, and our own script averages over energy, so counts and shares are approximate.", "A shell's centre is the mean energy of the middle 80% of its filled states, over all its element's atoms, and its marks are the means around their 10% and 90% points. Its count includes its share of the bonds, so a formally empty shell has one too.", "Energies are from the valence-band top, and states are counted down to −17 eV. A shell may have gaps between its marks, so its centre is a mean and needn't be a level. Weight in a distant band can pull a mark far out, and the centre too.", "The shares of the highest filled and the lowest empty state are means over any states that are degenerate with them. Those within 0.3 eV can differ, since a flatter band nearby can outweigh that state.", "The rest of the states lies in shells that aren't named, such as most elements' outer s, or in no orbital, as between the atoms. Most metals' empty p shells aren't projected on, so their neighbours' counts and shares take in part of that weight.", "These states are calculated without spin–orbit coupling, which would split Sb 5p and Tl 6p.", "The remaining notes are on the crystal's structure and ground state.", "Without spin–orbit coupling, the gap in r²SCAN+rVV10 of a halide of Tl or Pb is typically about 10% too narrow.", "With spin–orbit coupling a gap in r²SCAN+rVV10 is usually too narrow, so it needn't be nearer the real one than the gap without."], "values": {"filled_shells": {"K 3p": {"electrons_per_atom": 6.0, "centre_eV": -12.78, "lower_mark_eV": -12.8, "upper_mark_eV": -12.7}, "Tl 6s": {"electrons_per_atom": 1.9, "centre_eV": -3.74, "lower_mark_eV": -5.4, "upper_mark_eV": -1.0}, "Tl 6p": {"electrons_per_atom": 0.8, "centre_eV": null, "lower_mark_eV": null, "upper_mark_eV": -1.8}, "Sb 5s": {"electrons_per_atom": 1.9, "centre_eV": -7.54, "lower_mark_eV": -12.3, "upper_mark_eV": -0.6}, "Sb 5p": {"electrons_per_atom": 1.9, "centre_eV": null, "lower_mark_eV": null, "upper_mark_eV": -3.6}, "Cl 3p": {"electrons_per_atom": 5.5, "centre_eV": -2.66, "lower_mark_eV": -4.4, "upper_mark_eV": -1.7}}, "shares_within_0.3_eV_of_the_valence_band_top_percent": {"Cl 3p": 62, "Tl 6s": 16, "Sb 5s": 16, "Tl 6p": 3, "Sb 5p": 2, "the rest": 1}, "shares_within_0.3_eV_of_the_conduction_band_bottom_percent": {"Sb 5p": 49, "Tl 6p": 22, "Cl 3p": 16, "the rest": 12}, "shares_of_the_highest_filled_state_percent": {"Cl 3p": 61, "Tl 6s": 18, "Sb 5s": 15, "Tl 6p": 2, "Sb 5p": 2, "the rest": 1}, "shares_of_the_lowest_empty_state_percent": {"Sb 5p": 49, "Tl 6p": 28, "Cl 3p": 12, "the rest": 11}}, "structure": {"cell": {"a": 7.738, "c": 18.75}, "sites": [["K", "3a", 0, 0, 0], ["K", "3a", 0, 0, 0.486], ["Tl", "3a", 0, 0, 0.2141], ["Sb", "3a", 0, 0, 0.7046], ["Cl", "9b", 0.0051, 0.388, 0.4437], ["Cl", "9b", 0.0775, 0.6827, 0.2854]], "relaxed_in": "r²SCAN+rVV10", "starting_structure": "a calculated one from the Alexandria database"}, "ground_state": {"method": "r²SCAN+rVV10", "program": "our DFT code", "energy_above_hull_meV_per_atom": 48, "magnetic_order": "none"}, "notes_on_the_results": {"notes": ["Part of Tl 6p lies far down, among the s bands, which pull its lower mark down to −15.1 eV, and can pull its centre too, which comes out at −5.69 eV, so neither is given as a value.", "Part of Sb 5p lies far down, among the s bands, which pull its lower mark down to −15.0 eV, and can pull its centre too, which comes out at −5.58 eV, so neither is given as a value.", "The highest energy at which K 3p holds most of the states is −12.70 eV, and the next band begins 2.30 eV above that."]}, "run_times": {"this_property": ["Our DFT code, r²SCAN+rVV10 single point with density of states (10 atoms, 4×4×4 k-mesh, 9×9×9 k-mesh for the density of states): 58 s on 16 vCPUs (Intel Xeon)."]}}